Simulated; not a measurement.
{"formula": "ZrGe2", "space_group": "Cmcm", "property": "Seebeck coefficient against doping and temperature", "of": {"carriers": "holes"}, "method": {"name": "Boltzmann equation at a constant relaxation time, on r²SCAN's bands with spin–orbit coupling", "program": "The DFT code and BoltzTraP2 26.3.1", "known_error": "In our tests on six undoped semimetals at 300 K, it had the wrong sign in four, and missed the measured coefficients by 9 to 177 μV/K. In later tests with the DFT code on ScAs and WSi₂, whose bands overlap by over 1 eV, it had the right signs, and missed their small coefficients by up to 7 μV/K. Our only test on a doped crystal whose bands overlap by over 0.1 eV in r²SCAN was Cu₃SbSe₄, which is really a semiconductor, and there it missed measured coefficients by up to 340 μV/K."}, "notes": ["Each mass is that of one parabolic band with as many holes and the same conductivity or Seebeck coefficient. Those are of the holes alone, and count the undoped crystal's own among them.", "The values without an axis are for grains of all orientations side by side.", "While one sign of carrier conducts, the coefficient depends on how the relaxation time changes with energy, and not on its length. The second set of values has scattering in proportion to the density of states, which in doped crystals missed measurements by more, nearly always falling short, and sometimes had the wrong sign. Among undoped semimetals it had the measured sign in CoSi, NbP, NbAs, TaAs and ScAs, but on r²SCAN's bands not in Fe₂VAl.", "Doping only moves the Fermi level in the static crystal's bands, which is crude at 10²¹ per cm³. Phonon drag and polarons are left out, and whether the crystal can be so doped or so heated isn't calculated."], "caution": "Some of these results are doubtful; see the notes after them.", "structure": {"cell": {"a": 3.815, "b": 15.235, "c": 3.77}, "sites": [["Zr", "4c", 0, 0.1062, 0.25], ["Ge", "4c", 0, 0.4425, 0.25], ["Ge", "4c", 0, 0.7496, 0.25]], "relaxed_in": "r²SCAN", "starting_structure": "a measured one from the Crystallography Open Database"}, "values": {"seebeck_coefficient_microvolt_per_K": null}, "ground_state": {"method": "r²SCAN", "program": "dft", "energy_above_hull_meV_per_atom": 0, "magnetic_order": "none"}, "notes_on_the_results": {"notes": ["The interpolation misses further points by about 12 meV and puts a band edge 60 meV beyond every calculated level, which is more than our check allows. So the figures are only a guide, and aren't counted as this crystal's values.", "The undoped crystal's own electrons and holes change the coefficient by 10 μV/K or more up to 10²¹ per cm³ at 300 K, up to 10²¹ at 600 K and up to 10²¹ at 900 K, and the second set's often at heavier doping and lower temperature too. Those values, of which some even have their sign reversed, hang on the overlap, and on giving electrons and holes the same relaxation time.", "The bands have an overlap of 0.78 eV, against an overlap of 0.93 eV without spin–orbit coupling. A narrow gap or an overlap can change much with the method, and these results with it.", "Within 0.3 eV of their top, the valence bands have maxima at a point near k = (0.14, 0.99, 0) (2 valleys) and at a point near k = (0, 0.02, 0.11) (2 valleys, 0.12 eV lower). Here k is in the reciprocal axes of the conventional cell. Valleys with a barrier of under 15 meV between them count as one.", "BoltzTraP2 interpolated the bands from 817 k-points that symmetry leaves distinct, and misses further points in and around the overlap by about 12 meV.", "If the real crystal has a gap, even HSE06 may leave it too narrow or closed, since the structure was relaxed without one, which can move the bonds that set it.", "The undoped values hang on the overlap, and the coefficient above all on the assumption that electrons and holes have the same relaxation time. At 300, 600 and 900 K the two sets disagree even in its sign, so the bands alone don't settle it.", "No doping that was calculated gives the coefficient the carriers' own sign, so they have no power factor."]}, "run_times": {"this_property": ["r²SCAN+SOC single point with band energies, 4 runs (6 atoms, 448 k-points): from 13 s (bands at 79 k-points) to 22 s (bands at 287 k-points) on 16 vCPUs (AMD EPYC), summing to 73 s.", "BoltzTraP2, band interpolation and Boltzmann transport (6 atoms, 8 bands, 817 irreducible k-points): 51 s on 4 vCPUs (AMD EPYC).", "BoltzTraP2, band interpolation and search for valleys (6 atoms, 8 bands, 817 irreducible k-points): 43 s on 4 vCPUs (AMD EPYC).", "Together these used 26 vCPU-minutes."]}}